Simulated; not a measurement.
{"series": "on amorphous SiO₂ with 4.1 OH per nm²: a precursor of Si binds at O–H and loses Me as CH₄", "what_changes": "the rest of the precursor", "about": "These values are gathered from the members' own records, and the series may have further members that aren't given here. A pair of members is compared in the methods that have both. The methods disagree on it if two put it in opposite orders, each by more than any stated margin, and it's otherwise too close to tell if one is within that margin. Signs are counted likewise. A percentage is null where the mean size is within the margin. Agreement between methods doesn't show that they're right.", "quantities": [{"quantity": "the barrier from the lowest earlier minimum on the surface to the saddle, in eV", "methods_and_checks": ["Plane-wave PAW DFT on slabs in VASP 6.6.1, with no zero-point terms. A learned potential proposed the structures, r²SCAN+rVV10 converged them, and any other method is a single point on those. This sort of step missed our check against measurements. Against 4 measured apparent activation energies, of silanes with silica's OH and of water with Al–CH₃, with zero-point terms added, r²SCAN+rVV10 was off by 0.27 eV on average (31% of their mean size), and too low in 2. On the same structures the error was 0.26 eV (30%) in HSE06-D3(BJ), 0.28 eV (33%) in rev-vdW-DF2, 0.48 eV (56%) in RPBE. Of 5 differences over 0.3 eV between those cases, r²SCAN+rVV10 had the right sign in 3, and was off by 0.45 eV (55%) on average. One reference was measured in supercritical CO₂, and one is our slope through two measured rates. No barrier of a metal precursor, or on a nitride, was checked. As a rough test of energies, one molecule's ligand exchanges in r²SCAN+rVV10 released this share of a whole cycle's measured heat, which includes the film's condensation: 72% for Al₂O₃. These checks, and any counts of repeated searches, are from calculations in our DFT code, another code. On our DFT code's structures for 81 cases, VASP's barriers and energies differed from that code's by a mean 0.016 eV in r²SCAN+rVV10 (1.4% of their mean size), by 0.009 eV or less in HSE06-D3(BJ) and RPBE (under 1%), and by 0.031 eV in rev-vdW-DF2 (3%). In the 38 quickest of 64 cases that were repeated whole, r²SCAN+rVV10's values differed by a median 0.013 eV (1%). But three of those searches ended with another path or site, and had values up to fourfold, or 1.5 eV, apart. RPBE has no dispersion term, so can put a state that dispersion binds, as it does a large adsorbed molecule, far too high. The methods' agreement is therefore also counted without it. A value “on a cluster” is a hybrid's on the slab, corrected to the named method on a cluster that is cut from it, and so isn't independent of that hybrid's."], "members": [{"member": "SiMe₃(NHSiMe₃)", "note": "It lies at whichever site of one amorphous patch its own search chose, so a difference from another member can be that of their sites.", "r²SCAN+rVV10": 1.55, "CCSD(T) on a cluster": 1.76, "HSE06-D3(BJ)": 1.63, "rev-vdW-DF2": 1.46, "RPBE": 1.48, "ωB97M-V on a cluster": 1.67}, {"member": "SiMe₄", "note": "It lies at whichever site of one amorphous patch its own search chose, so a difference from another member can be that of their sites.", "r²SCAN+rVV10": 1.57, "CCSD(T) on a cluster": 1.79, "HSE06-D3(BJ)": 1.71, "rev-vdW-DF2": 1.38, "RPBE": 1.49, "ωB97M-V on a cluster": 1.67}], "agreement": {"margin": 0.03, "all methods but CCSD(T) on a cluster and RPBE and ωB97M-V on a cluster": {"on_each_member's_sign": {"agree": 2, "disagree": 0}, "on_each_pair's_order": {"agree": 0, "disagree": 1}}, "all methods": {"on_each_member's_sign": {"agree": 2, "disagree": 0}, "on_each_pair's_order": {"agree": 0, "disagree": 1}}, "HSE06-D3(BJ) against r²SCAN+rVV10": {"on_each_member's_sign": {"agree": 2, "disagree": 0}, "on_each_pair's_order": {"agree": 0, "disagree": 0, "too_close_to_tell": 1}, "mean_difference": 0.11, "mean_absolute_difference_as_percent_of_the_mean_size": 7.1, "mean_absolute_difference_in_changes_between_members_as_percent_of_their_mean_size": null}, "rev-vdW-DF2 against r²SCAN+rVV10": {"on_each_member's_sign": {"agree": 2, "disagree": 0}, "on_each_pair's_order": {"agree": 0, "disagree": 0, "too_close_to_tell": 1}, "mean_difference": -0.14, "mean_absolute_difference_as_percent_of_the_mean_size": 9.0, "mean_absolute_difference_in_changes_between_members_as_percent_of_their_mean_size": null}, "CCSD(T) on a cluster against r²SCAN+rVV10": {"on_each_member's_sign": {"agree": 2, "disagree": 0}, "on_each_pair's_order": {"agree": 0, "disagree": 0, "too_close_to_tell": 1}, "mean_difference": 0.215, "mean_absolute_difference_as_percent_of_the_mean_size": 13.8, "mean_absolute_difference_in_changes_between_members_as_percent_of_their_mean_size": null}, "RPBE against r²SCAN+rVV10": {"on_each_member's_sign": {"agree": 2, "disagree": 0}, "on_each_pair's_order": {"agree": 0, "disagree": 0, "too_close_to_tell": 1}, "mean_difference": -0.075, "mean_absolute_difference_as_percent_of_the_mean_size": 4.8, "mean_absolute_difference_in_changes_between_members_as_percent_of_their_mean_size": null}, "ωB97M-V on a cluster against r²SCAN+rVV10": {"on_each_member's_sign": {"agree": 2, "disagree": 0}, "on_each_pair's_order": {"agree": 0, "disagree": 0, "too_close_to_tell": 1}, "mean_difference": 0.11, "mean_absolute_difference_as_percent_of_the_mean_size": 7.1, "mean_absolute_difference_in_changes_between_members_as_percent_of_their_mean_size": null}}}, {"quantity": "the largest rise on the whole way from the reactants to the products, any desorption included, in eV", "methods_and_checks": ["Plane-wave PAW DFT on slabs in VASP 6.6.1, with no zero-point terms. A learned potential proposed the structures, r²SCAN+rVV10 converged them, and any other method is a single point on those. This sort of step missed our check against measurements. Against 4 measured apparent activation energies, of silanes with silica's OH and of water with Al–CH₃, with zero-point terms added, r²SCAN+rVV10 was off by 0.27 eV on average (31% of their mean size), and too low in 2. On the same structures the error was 0.26 eV (30%) in HSE06-D3(BJ), 0.28 eV (33%) in rev-vdW-DF2, 0.48 eV (56%) in RPBE. Of 5 differences over 0.3 eV between those cases, r²SCAN+rVV10 had the right sign in 3, and was off by 0.45 eV (55%) on average. One reference was measured in supercritical CO₂, and one is our slope through two measured rates. No barrier of a metal precursor, or on a nitride, was checked. As a rough test of energies, one molecule's ligand exchanges in r²SCAN+rVV10 released this share of a whole cycle's measured heat, which includes the film's condensation: 72% for Al₂O₃. These checks, and any counts of repeated searches, are from calculations in our DFT code, another code. On our DFT code's structures for 81 cases, VASP's barriers and energies differed from that code's by a mean 0.016 eV in r²SCAN+rVV10 (1.4% of their mean size), by 0.009 eV or less in HSE06-D3(BJ) and RPBE (under 1%), and by 0.031 eV in rev-vdW-DF2 (3%). In the 38 quickest of 64 cases that were repeated whole, r²SCAN+rVV10's values differed by a median 0.013 eV (1%). But three of those searches ended with another path or site, and had values up to fourfold, or 1.5 eV, apart. RPBE has no dispersion term, so can put a state that dispersion binds, as it does a large adsorbed molecule, far too high. The methods' agreement is therefore also counted without it. A value “on a cluster” is a hybrid's on the slab, corrected to the named method on a cluster that is cut from it, and so isn't independent of that hybrid's."], "members": [{"member": "SiMe₃(NHSiMe₃)", "note": "It lies at whichever site of one amorphous patch its own search chose, so a difference from another member can be that of their sites.", "r²SCAN+rVV10": 1.55, "CCSD(T) on a cluster": 1.76, "HSE06-D3(BJ)": 1.63, "rev-vdW-DF2": 1.46, "RPBE": 1.76, "ωB97M-V on a cluster": 1.67}, {"member": "SiMe₄", "note": "It lies at whichever site of one amorphous patch its own search chose, so a difference from another member can be that of their sites.", "r²SCAN+rVV10": 1.57, "CCSD(T) on a cluster": 1.79, "HSE06-D3(BJ)": 1.71, "rev-vdW-DF2": 1.38, "RPBE": 1.86, "ωB97M-V on a cluster": 1.67}], "agreement": {"margin": 0.03, "all methods but CCSD(T) on a cluster and RPBE and ωB97M-V on a cluster": {"on_each_member's_sign": {"agree": 2, "disagree": 0}, "on_each_pair's_order": {"agree": 0, "disagree": 1}}, "all methods": {"on_each_member's_sign": {"agree": 2, "disagree": 0}, "on_each_pair's_order": {"agree": 0, "disagree": 1}}, "HSE06-D3(BJ) against r²SCAN+rVV10": {"on_each_member's_sign": {"agree": 2, "disagree": 0}, "on_each_pair's_order": {"agree": 0, "disagree": 0, "too_close_to_tell": 1}, "mean_difference": 0.11, "mean_absolute_difference_as_percent_of_the_mean_size": 7.1, "mean_absolute_difference_in_changes_between_members_as_percent_of_their_mean_size": null}, "rev-vdW-DF2 against r²SCAN+rVV10": {"on_each_member's_sign": {"agree": 2, "disagree": 0}, "on_each_pair's_order": {"agree": 0, "disagree": 0, "too_close_to_tell": 1}, "mean_difference": -0.14, "mean_absolute_difference_as_percent_of_the_mean_size": 9.0, "mean_absolute_difference_in_changes_between_members_as_percent_of_their_mean_size": null}, "CCSD(T) on a cluster against r²SCAN+rVV10": {"on_each_member's_sign": {"agree": 2, "disagree": 0}, "on_each_pair's_order": {"agree": 0, "disagree": 0, "too_close_to_tell": 1}, "mean_difference": 0.215, "mean_absolute_difference_as_percent_of_the_mean_size": 13.8, "mean_absolute_difference_in_changes_between_members_as_percent_of_their_mean_size": null}, "RPBE against r²SCAN+rVV10": {"on_each_member's_sign": {"agree": 2, "disagree": 0}, "on_each_pair's_order": {"agree": 0, "disagree": 0, "too_close_to_tell": 1}, "mean_difference": 0.25, "mean_absolute_difference_as_percent_of_the_mean_size": 16.0, "mean_absolute_difference_in_changes_between_members_as_percent_of_their_mean_size": null}, "ωB97M-V on a cluster against r²SCAN+rVV10": {"on_each_member's_sign": {"agree": 2, "disagree": 0}, "on_each_pair's_order": {"agree": 0, "disagree": 0, "too_close_to_tell": 1}, "mean_difference": 0.11, "mean_absolute_difference_as_percent_of_the_mean_size": 7.1, "mean_absolute_difference_in_changes_between_members_as_percent_of_their_mean_size": null}}}, {"quantity": "the saddle's energy from the gas, in eV", "methods_and_checks": ["Plane-wave PAW DFT on slabs in VASP 6.6.1, with no zero-point terms. A learned potential proposed the structures, r²SCAN+rVV10 converged them, and any other method is a single point on those. This sort of step missed our check against measurements. Against 4 measured apparent activation energies, of silanes with silica's OH and of water with Al–CH₃, with zero-point terms added, r²SCAN+rVV10 was off by 0.27 eV on average (31% of their mean size), and too low in 2. On the same structures the error was 0.26 eV (30%) in HSE06-D3(BJ), 0.28 eV (33%) in rev-vdW-DF2, 0.48 eV (56%) in RPBE. Of 5 differences over 0.3 eV between those cases, r²SCAN+rVV10 had the right sign in 3, and was off by 0.45 eV (55%) on average. One reference was measured in supercritical CO₂, and one is our slope through two measured rates. No barrier of a metal precursor, or on a nitride, was checked. As a rough test of energies, one molecule's ligand exchanges in r²SCAN+rVV10 released this share of a whole cycle's measured heat, which includes the film's condensation: 72% for Al₂O₃. These checks, and any counts of repeated searches, are from calculations in our DFT code, another code. On our DFT code's structures for 81 cases, VASP's barriers and energies differed from that code's by a mean 0.016 eV in r²SCAN+rVV10 (1.4% of their mean size), by 0.009 eV or less in HSE06-D3(BJ) and RPBE (under 1%), and by 0.031 eV in rev-vdW-DF2 (3%). In the 38 quickest of 64 cases that were repeated whole, r²SCAN+rVV10's values differed by a median 0.013 eV (1%). But three of those searches ended with another path or site, and had values up to fourfold, or 1.5 eV, apart. RPBE has no dispersion term, so can put a state that dispersion binds, as it does a large adsorbed molecule, far too high. The methods' agreement is therefore also counted without it. A value “on a cluster” is a hybrid's on the slab, corrected to the named method on a cluster that is cut from it, and so isn't independent of that hybrid's."], "members": [{"member": "SiMe₃(NHSiMe₃)", "note": "It lies at whichever site of one amorphous patch its own search chose, so a difference from another member can be that of their sites.", "r²SCAN+rVV10": 0.35, "CCSD(T) on a cluster": 0.53, "HSE06-D3(BJ)": 0.32, "rev-vdW-DF2": 0.27, "RPBE": 1.76, "ωB97M-V on a cluster": 0.42}, {"member": "SiMe₄", "note": "It lies at whichever site of one amorphous patch its own search chose, so a difference from another member can be that of their sites.", "r²SCAN+rVV10": 0.95, "CCSD(T) on a cluster": 1.1, "HSE06-D3(BJ)": 0.99, "rev-vdW-DF2": 0.79, "RPBE": 1.86, "ωB97M-V on a cluster": 0.98}], "agreement": {"margin": 0.03, "all methods but CCSD(T) on a cluster and RPBE and ωB97M-V on a cluster": {"on_each_member's_sign": {"agree": 2, "disagree": 0}, "on_each_pair's_order": {"agree": 1, "disagree": 0}}, "all methods": {"on_each_member's_sign": {"agree": 2, "disagree": 0}, "on_each_pair's_order": {"agree": 1, "disagree": 0}}, "HSE06-D3(BJ) against r²SCAN+rVV10": {"on_each_member's_sign": {"agree": 2, "disagree": 0}, "on_each_pair's_order": {"agree": 1, "disagree": 0}, "mean_difference": 0.005, "mean_absolute_difference_as_percent_of_the_mean_size": 5.4, "mean_absolute_difference_in_changes_between_members_as_percent_of_their_mean_size": 11.7}, "rev-vdW-DF2 against r²SCAN+rVV10": {"on_each_member's_sign": {"agree": 2, "disagree": 0}, "on_each_pair's_order": {"agree": 1, "disagree": 0}, "mean_difference": -0.12, "mean_absolute_difference_as_percent_of_the_mean_size": 18.5, "mean_absolute_difference_in_changes_between_members_as_percent_of_their_mean_size": 13.3}, "CCSD(T) on a cluster against r²SCAN+rVV10": {"on_each_member's_sign": {"agree": 2, "disagree": 0}, "on_each_pair's_order": {"agree": 1, "disagree": 0}, "mean_difference": 0.165, "mean_absolute_difference_as_percent_of_the_mean_size": 25.4, "mean_absolute_difference_in_changes_between_members_as_percent_of_their_mean_size": 5.0}, "RPBE against r²SCAN+rVV10": {"on_each_member's_sign": {"agree": 2, "disagree": 0}, "on_each_pair's_order": {"agree": 1, "disagree": 0}, "mean_difference": 1.16, "mean_absolute_difference_as_percent_of_the_mean_size": 178.5, "mean_absolute_difference_in_changes_between_members_as_percent_of_their_mean_size": 83.3}, "ωB97M-V on a cluster against r²SCAN+rVV10": {"on_each_member's_sign": {"agree": 2, "disagree": 0}, "on_each_pair's_order": {"agree": 1, "disagree": 0}, "mean_difference": 0.05, "mean_absolute_difference_as_percent_of_the_mean_size": 7.7, "mean_absolute_difference_in_changes_between_members_as_percent_of_their_mean_size": 6.7}}}, {"quantity": "the adsorption energy, in eV", "methods_and_checks": ["Plane-wave PAW DFT on slabs in VASP 6.6.1, with no zero-point terms. A learned potential proposed the structures, r²SCAN+rVV10 converged them, and any other method is a single point on those. This sort of step missed our check against measurements. Against 4 measured apparent activation energies, of silanes with silica's OH and of water with Al–CH₃, with zero-point terms added, r²SCAN+rVV10 was off by 0.27 eV on average (31% of their mean size), and too low in 2. On the same structures the error was 0.26 eV (30%) in HSE06-D3(BJ), 0.28 eV (33%) in rev-vdW-DF2, 0.48 eV (56%) in RPBE. Of 5 differences over 0.3 eV between those cases, r²SCAN+rVV10 had the right sign in 3, and was off by 0.45 eV (55%) on average. One reference was measured in supercritical CO₂, and one is our slope through two measured rates. No barrier of a metal precursor, or on a nitride, was checked. As a rough test of energies, one molecule's ligand exchanges in r²SCAN+rVV10 released this share of a whole cycle's measured heat, which includes the film's condensation: 72% for Al₂O₃. These checks, and any counts of repeated searches, are from calculations in our DFT code, another code. On our DFT code's structures for 81 cases, VASP's barriers and energies differed from that code's by a mean 0.016 eV in r²SCAN+rVV10 (1.4% of their mean size), by 0.009 eV or less in HSE06-D3(BJ) and RPBE (under 1%), and by 0.031 eV in rev-vdW-DF2 (3%). In the 38 quickest of 64 cases that were repeated whole, r²SCAN+rVV10's values differed by a median 0.013 eV (1%). But three of those searches ended with another path or site, and had values up to fourfold, or 1.5 eV, apart. RPBE has no dispersion term, so can put a state that dispersion binds, as it does a large adsorbed molecule, far too high. The methods' agreement is therefore also counted without it. A value “on a cluster” is a hybrid's on the slab, corrected to the named method on a cluster that is cut from it, and so isn't independent of that hybrid's."], "members": [{"member": "SiMe₃(NHSiMe₃)", "note": "It lies at whichever site of one amorphous patch its own search chose, so a difference from another member can be that of their sites.", "r²SCAN+rVV10": -1.2, "CCSD(T) on a cluster": -1.22, "HSE06-D3(BJ)": -1.31, "rev-vdW-DF2": -1.19, "RPBE": 0.28, "ωB97M-V on a cluster": -1.24}, {"member": "SiMe₄", "note": "It lies at whichever site of one amorphous patch its own search chose, so a difference from another member can be that of their sites.", "r²SCAN+rVV10": -0.62, "CCSD(T) on a cluster": -0.69, "HSE06-D3(BJ)": -0.71, "rev-vdW-DF2": -0.59, "RPBE": 0.37, "ωB97M-V on a cluster": -0.7}], "agreement": {"margin": 0.03, "all methods but CCSD(T) on a cluster and RPBE and ωB97M-V on a cluster": {"on_each_member's_sign": {"agree": 2, "disagree": 0}, "on_each_pair's_order": {"agree": 1, "disagree": 0}}, "all methods": {"on_each_member's_sign": {"agree": 0, "disagree": 2}, "on_each_pair's_order": {"agree": 1, "disagree": 0}}, "HSE06-D3(BJ) against r²SCAN+rVV10": {"on_each_member's_sign": {"agree": 2, "disagree": 0}, "on_each_pair's_order": {"agree": 1, "disagree": 0}, "mean_difference": -0.1, "mean_absolute_difference_as_percent_of_the_mean_size": 11.0, "mean_absolute_difference_in_changes_between_members_as_percent_of_their_mean_size": 3.4}, "rev-vdW-DF2 against r²SCAN+rVV10": {"on_each_member's_sign": {"agree": 2, "disagree": 0}, "on_each_pair's_order": {"agree": 1, "disagree": 0}, "mean_difference": 0.02, "mean_absolute_difference_as_percent_of_the_mean_size": 2.2, "mean_absolute_difference_in_changes_between_members_as_percent_of_their_mean_size": 3.4}, "CCSD(T) on a cluster against r²SCAN+rVV10": {"on_each_member's_sign": {"agree": 2, "disagree": 0}, "on_each_pair's_order": {"agree": 1, "disagree": 0}, "mean_difference": -0.045, "mean_absolute_difference_as_percent_of_the_mean_size": 4.9, "mean_absolute_difference_in_changes_between_members_as_percent_of_their_mean_size": 8.6}, "RPBE against r²SCAN+rVV10": {"on_each_member's_sign": {"agree": 0, "disagree": 2}, "on_each_pair's_order": {"agree": 1, "disagree": 0}, "mean_difference": 1.23, "mean_absolute_difference_as_percent_of_the_mean_size": 135.7, "mean_absolute_difference_in_changes_between_members_as_percent_of_their_mean_size": 84.5}, "ωB97M-V on a cluster against r²SCAN+rVV10": {"on_each_member's_sign": {"agree": 2, "disagree": 0}, "on_each_pair's_order": {"agree": 1, "disagree": 0}, "mean_difference": -0.06, "mean_absolute_difference_as_percent_of_the_mean_size": 6.6, "mean_absolute_difference_in_changes_between_members_as_percent_of_their_mean_size": 6.9}}}, {"quantity": "the reaction energy, in eV", "methods_and_checks": ["Plane-wave PAW DFT on slabs in VASP 6.6.1, with no zero-point terms. A learned potential proposed the structures, r²SCAN+rVV10 converged them, and any other method is a single point on those. This sort of step missed our check against measurements. Against 4 measured apparent activation energies, of silanes with silica's OH and of water with Al–CH₃, with zero-point terms added, r²SCAN+rVV10 was off by 0.27 eV on average (31% of their mean size), and too low in 2. On the same structures the error was 0.26 eV (30%) in HSE06-D3(BJ), 0.28 eV (33%) in rev-vdW-DF2, 0.48 eV (56%) in RPBE. Of 5 differences over 0.3 eV between those cases, r²SCAN+rVV10 had the right sign in 3, and was off by 0.45 eV (55%) on average. One reference was measured in supercritical CO₂, and one is our slope through two measured rates. No barrier of a metal precursor, or on a nitride, was checked. As a rough test of energies, one molecule's ligand exchanges in r²SCAN+rVV10 released this share of a whole cycle's measured heat, which includes the film's condensation: 72% for Al₂O₃. These checks, and any counts of repeated searches, are from calculations in our DFT code, another code. On our DFT code's structures for 81 cases, VASP's barriers and energies differed from that code's by a mean 0.016 eV in r²SCAN+rVV10 (1.4% of their mean size), by 0.009 eV or less in HSE06-D3(BJ) and RPBE (under 1%), and by 0.031 eV in rev-vdW-DF2 (3%). In the 38 quickest of 64 cases that were repeated whole, r²SCAN+rVV10's values differed by a median 0.013 eV (1%). But three of those searches ended with another path or site, and had values up to fourfold, or 1.5 eV, apart. RPBE has no dispersion term, so can put a state that dispersion binds, as it does a large adsorbed molecule, far too high. The methods' agreement is therefore also counted without it. A value “on a cluster” is a hybrid's on the slab, corrected to the named method on a cluster that is cut from it, and so isn't independent of that hybrid's."], "members": [{"member": "SiMe₃(NHSiMe₃)", "note": "It lies at whichever site of one amorphous patch its own search chose, so a difference from another member can be that of their sites.", "r²SCAN+rVV10": -2.23, "HSE06-D3(BJ)": -2.29, "rev-vdW-DF2": -2.14, "RPBE": -1.18}, {"member": "SiMe₄", "note": "In RPBE another of its products lies lower. It lies at whichever site of one amorphous patch its own search chose, so a difference from another member can be that of their sites.", "r²SCAN+rVV10": -1.62, "HSE06-D3(BJ)": -1.61, "rev-vdW-DF2": -1.52, "RPBE": -0.95}], "agreement": {"margin": 0.03, "all methods but RPBE": {"on_each_member's_sign": {"agree": 2, "disagree": 0}, "on_each_pair's_order": {"agree": 1, "disagree": 0}}, "all methods": {"on_each_member's_sign": {"agree": 2, "disagree": 0}, "on_each_pair's_order": {"agree": 1, "disagree": 0}}, "HSE06-D3(BJ) against r²SCAN+rVV10": {"on_each_member's_sign": {"agree": 2, "disagree": 0}, "on_each_pair's_order": {"agree": 1, "disagree": 0}, "mean_difference": -0.025, "mean_absolute_difference_as_percent_of_the_mean_size": 1.8, "mean_absolute_difference_in_changes_between_members_as_percent_of_their_mean_size": 11.5}, "rev-vdW-DF2 against r²SCAN+rVV10": {"on_each_member's_sign": {"agree": 2, "disagree": 0}, "on_each_pair's_order": {"agree": 1, "disagree": 0}, "mean_difference": 0.095, "mean_absolute_difference_as_percent_of_the_mean_size": 4.9, "mean_absolute_difference_in_changes_between_members_as_percent_of_their_mean_size": 1.6}, "RPBE against r²SCAN+rVV10": {"on_each_member's_sign": {"agree": 2, "disagree": 0}, "on_each_pair's_order": {"agree": 1, "disagree": 0}, "mean_difference": 0.86, "mean_absolute_difference_as_percent_of_the_mean_size": 44.7, "mean_absolute_difference_in_changes_between_members_as_percent_of_their_mean_size": 62.3}}}]}